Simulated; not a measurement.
{"formula": "Y2Pd2Al", "space_group": "C2/c", "property": "electric field gradients and quadrupole couplings", "method": {"name": "r²SCAN", "program": "our DFT code", "known_error": "In our tests on 74 crystals, 83 quadrupole couplings of various elements lay typically 10% from the measured ones, and within 25% four times in five, though small ones can be far off."}, "notes": ["The gradients are for atoms at rest. Vzz is the tensor's principal value of largest size. A coupling is the size of eQVzz/h, for the isotope's tabulated quadrupole moment Q (Stone, IAEA, INDC(NDS)-0833, 2021).", "The gradient at Pd is what is left of large parts that cancel. In our repeats of gradients over 0.3 × 10²¹ V/m² that passed our other checks, our DFT code's and VASP's sizes differed by over a quarter at 3 of 36 sites of Pd and 12 of 55 of Pt."], "caution": "Some of these results are doubtful; see the notes after them.", "structure": {"cell": {"a": 9.816, "b": 5.543, "c": 7.911, "beta": 104.38}, "sites": [["Y", "8f", 0.1498, 0.1454, 0.1499], ["Pd", "8f", 0.129, 0.3673, 0.5], ["Al", "4e", 0, 0.6564, 0.25]], "relaxed_in": "r²SCAN", "starting_structure": "a calculated one from the Alexandria database"}, "values": {"sites": {"Y": {"Vzz_1e21_V_per_m2": 4.57, "asymmetry": 0.4}, "Pd": {"Vzz_1e21_V_per_m2": 13.4, "asymmetry": 0.29, "isotope": "105Pd", "quadrupole_coupling_size_MHz": 213, "highest_NQR_line_MHz": 63.0}, "Al": {"Vzz_1e21_V_per_m2": -1.16, "asymmetry": 0.37, "Vzz_axis": "at 17° to its shortest bond (to Pd)", "isotope": "27Al", "quadrupole_coupling_size_MHz": 4.12, "highest_NQR_line_MHz": 1.2}}}, "ground_state": {"method": "r²SCAN", "program": "our DFT code", "energy_above_hull_meV_per_atom": 24, "magnetic_order": "none"}, "notes_on_the_results": {"notes": ["By Löwdin's projections, Al's p orbital along the axis of Vzz holds 0.86 electrons, and the two across it 0.87 each on average. These counts move charge from anions to cations, so they compare only between sites with like neighbours, and to about 0.03 electron. In our tests an imbalance of under 0.2 electron followed the gradient poorly.", "At Y and Pd, a coarser mesh of k-points may change the gradient by up to a quarter, or by 0.04 × 10²¹ V/m² where it is small.", "The remaining notes are on the crystal's structure and ground state.", "Learned potentials relaxed some other structures of this formula and put them higher, and DFT didn't calculate them, so one may still be lower."]}, "run_times": {"this_property": ["Our DFT code, r²SCAN single point with electric field gradients, 2 runs (10 atoms): 20 s (1,008 k-points) and 29 s (1,920 k-points) on 16 vCPUs.", "Our DFT code, r²SCAN single point (10 atoms, 405 k-points): 9 s on 16 vCPUs (AMD EPYC).", "Together these used 15 vCPU-minutes."]}}